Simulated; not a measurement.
{"step": "Al(CH3)2Cl* → Al(CH3)Cl* + CH3*", "covered_by": "F*, 12 in the cell, or 11.9 a nm²", "face": "RhAl(110)", "about": "Part of a network of reactions for the thermal atomic layer deposition of RhAl on itself. The slab was cut from the crystal at rev-vdW-DF2's lattice (a = 2.990 Å), and is 6.4 Å thick, with its lowest 50% of atoms held and Al and Rh outermost. In rev-vdW-DF2 it had the lowest surface energy of 8 endings of 5 low-index faces that aren't polar, each in its smallest cell, at chemical potentials midway between those of the film's equilibria with its two neighbouring solids. In rev-vdW-DF2's tests of this slab with Cl, CO and an adatom, a finer k-mesh than the energies' moved an energy of adsorption by up to 0.04 eV (2.3%), a wider cell (where the site was the same) by 0.009 eV (0.5%), and more held layers by 0.06 eV (3.7%), where the percentages are of those energies' mean size.", "method": "Plane-wave PAW DFT in our DFT code. rev-vdW-DF2 made the structures and vibrations, from starts that learned potentials proposed, and r²SCAN+rVV10, optB88-vdW and RPBE are single points on those structures. optB88-vdW is close kin to rev-vdW-DF2, so their agreement shows little. RPBE has no dispersion, so it binds large fragments too weakly, to the slab and to each other. A star marks what is adsorbed. Energies are electronic, with no zero-point energy unless they say so. PET-MAD ran with D3 dispersion. The slab is Al32Rh32, with its lowest 32 atoms held, in a cell of 1.01 nm² by 25 Å, with a dipole correction. Its k-mesh is 2×2 shifted for structures and 3×3 for energies, which are extrapolated from a Gaussian smearing of 0.2 eV. Each energy had a search for lower electronic states. rev-vdW-DF2's also tested for a magnet, and the other methods have spin only where it found one. In a bond or a structure the slab's atoms are marked (s) and the layer's (l), and z is from the slab's highest atom under the layer alone. Atoms count as bonded within 1.22 times the sum of their covalent radii plus 0.1 Å, and hollows of different stacking aren't told apart. Wavenumbers are with the slab held still, so by the reduced mass the stretch of a bond to one of its atoms is too low, by up to about half where that atom is much the lighter. The layer is held still too, so the stretch of a heavy atom's bond to one of its light atoms can be several times too low. The layer's copies are spectators, and whatever the equation names is added to them. Every structure has that same count, which stay whole on the slab but are arranged anew, and its energy is taken against the layer alone, as its own search arranged it, which needn't be the lowest way. What is added can squeeze the spectators into the rest of a small cell, which can cost more than on a wide face at this coverage. Only a metal atom that is added, bare or in a complex, may bond to spectators, and not if one of its ligands is their like. Any other bond to one counts as another species, and so as another step. Whether such a layer would form, or last at a process's temperature, isn't tested here. Each reactant and product is at its lowest found, in a cell of its own with the whole layer. But Al(CH3)2Cl* was sought by landing the free molecule, so a lower form may lie behind a barrier. A path may pass through such a form, and the values still count from the given one.", "the_layer_alone_in_rev-vdW-DF2": {"copies_by_their_bonds": {"F to 2 Al": 6, "F to 1 Al and 1 Rh": 4, "F to 1 Al": 2}, "it_rebuilds_the_face": "It moves atoms of the slab by up to about 1.8 Å."}, "search": "The learned potential PET-MAD began 18 scans and 40 guesses with the bonds half made, tried tops in 80 further arrangements of the spectators, and refined the lowest. DFT tried 3 of its lowest paths, and a lower one may exist. Moves between sites, of the spectators too, are taken to be faster than the step.", "known_errors": ["Against 15 barriers of small molecules on Ru, Rh, Ir and NiAl, derived from measurements (three are those of functionals that match molecular beams, one of them RPBE), the mean absolute error was 0.41 eV (46% of the mean size) in rev-vdW-DF2, 0.50 (55%) in r²SCAN+rVV10, 0.35 (39%) in optB88-vdW and 0.16 (18%) in RPBE. On average rev-vdW-DF2 put the 7 from the gas 0.56 eV (77%) too low, the 5 splittings on the surface 0.29 eV (31%) too low and the 3 recombinations 0.28 eV (22%) too high. In rev-vdW-DF2, 29 differences between them of over 0.2 eV (0.87 on average) were 58% off, and 86% had the right sign. So rev-vdW-DF2 missed our pass mark (0.2 eV and 25%, with differences under 50% off and 85% right in sign). RPBE met it. Trends between faces are barely tested. No measured case had a halogen, a precursor or a large ligand, or was on Mo or a silicide.", "In all 26 whole reactions that were checked against tabulated enthalpies (of metal halides, carbonyls and RuO₄), all four methods put the way from the gaseous precursor to the film too far uphill, by a mean 1.6 to 1.9 eV a molecule (47% to 57% of the mean size). Their spread doesn't show this error, and how it's shared among the steps is unknown.", "That check is of clean faces. Among spectators only two values were checked, water's binding among O on Ru and CO's barrier to burning among O on Rh (with 0.44 of a layer, against the measured 0.5), and the mean absolute error was 0.18 eV (20% of the mean size) in rev-vdW-DF2, 0.33 (37%) in r²SCAN+rVV10, 0.18 (21%) in optB88-vdW and 0.27 (30%) in RPBE. These are too few for a pass.", "A lower arrangement may exist. A fragment that is no step's reactant has seldom had such a start.", "Of 161 random states and tops on covered faces, a search twice as long from another seed found one lower by over 0.1 eV for 29 (18%), by 1.12 eV at most, and only a higher one for 25. It found one for 1 of the 2 that had none.", "In 14 random cases with no spin in the narrower cells, VASP's r²SCAN+rVV10 gave the saddles' heights over their two ends within 0.008 eV of this program's on average (1.0% of their mean size), and 0.04 eV at worst."], "outcome": "The top is a saddle that was converged on DFT's forces, with a negative curvature along its mode. DFT relaxations from its two sides gave the structures before and after it. Those could stop at 0.05 eV/Å, so either may be a shelf and no true minimum.", "top_above_the_reactants_eV": {"covered": {"rev-vdW-DF2": 0.0, "r²SCAN+rVV10": 0.01, "optB88-vdW": 0.0, "RPBE": 0.0, "range": "0.01 eV, of values near zero (0.01 eV without RPBE)"}, "clean": {"rev-vdW-DF2": 0.0, "r²SCAN+rVV10": 0.02, "optB88-vdW": 0.01, "RPBE": 0.02}}, "top_above_the_free_molecule_eV": {"covered": {"r²SCAN+rVV10": -2.01, "optB88-vdW": -1.68, "RPBE": -0.08, "signs": "agree"}, "clean": {"rev-vdW-DF2": -1.62, "r²SCAN+rVV10": -1.84, "optB88-vdW": -1.56, "RPBE": -0.54}}, "rise_of_the_top_from_the_clean_face_eV": {"r²SCAN+rVV10": -0.17, "optB88-vdW": -0.12, "RPBE": 0.46, "signs": "differ, but only by RPBE's"}, "rates": {"about": "By transition-state theory, at kT/h over the highest in free energy of the top and the two sides, with no tunnelling, diffusion or count of equivalent paths. Where two fragments meet, a constant is per site, and is to be multiplied by both coverages. The adsorbate's atoms vibrate harmonically on a rigid slab, with imaginary modes and those under 50 cm⁻¹ raised to that, which understates the entropy of what is loosely bound. They leave out the layer's own vibrations and the entropy of its arrangements. The products apart have no energy here, so no rise to them is counted.", "°C": [200, 300, 400], "forward": {"rev-vdW-DF2_zero_point_change_to_the_top_eV": 0.0, "rev-vdW-DF2_prefactor_over_the_top_at_300_°C_per_s": "1.8e+12", "log10_rate_constant_per_s": {"rev-vdW-DF2": [12.2, 12.2, 12.2], "r²SCAN+rVV10": [12.1, 12.1, 12.2], "optB88-vdW": [12.2, 12.2, 12.3], "RPBE": [12.3, 12.3, 12.3], "range": [0.2, 0.2, 0.1], "range_without_RPBE": [0.1, 0.1, 0.1]}}, "from_the_gas": {"about": "Of an ideal gas that is trapped at every collision, and then either leaves or takes this step, on 15 sites a nm². It assumes a free way to where the path begins, which may be a ready hole in the layer, so the real chance may be orders of magnitude lower.", "collisions_per_site_and_s_at_10_Pa": [8400.0, 7600.0, 7000.0], "log10_chance_per_collision_if_the_way_in_is_free": {"rev-vdW-DF2": [0.0, 0.0, 0.0], "r²SCAN+rVV10": [0.0, 0.0, 0.0], "optB88-vdW": [0.0, 0.0, 0.0], "RPBE": [-7.2, -7.2, -7.1], "range": [7.2, 7.2, 7.1], "range_without_RPBE": [0.0, 0.0, 0.0]}}}, "in_rev-vdW-DF2": {"apart": {"Al(CH3)2Cl*": "Al to 1 Al and 1 Rh; C to 1 Rh; Cl to 1 Rh; Al to a spectator's F (×2)"}, "along_the_path": {"before": {"eV_against_the_top_on_the_structures_mesh": 0.0, "parting_Al1–C2_Å": 2.28, "bonded": "Al to 1 Al and 1 Rh; C to 1 Rh; Cl to 1 Rh; Al to a spectator's F (×2)"}, "top": {"eV_against_the_top_on_the_structures_mesh": 0.0, "parting_Al1–C2_Å": 2.4, "bonded": "Al to 1 Al; C to 1 Rh; Cl to 1 Rh; Al to a spectator's F (×2)"}, "after": {"eV_against_the_top_on_the_structures_mesh": -0.35, "parting_Al1–C2_Å": 3.76, "bonded": "C to 1 Al and 2 Rh; Cl to 1 Rh; Al to a spectator's F (×2)"}}, "at_the_top": {"bonds_to_the_slab_Å": {"Al1–Al(s)": [3.17], "C2–Rh(s)": [2.25], "Cl10–Rh(s)": [2.45]}, "own_bonds_Å": {"Al1–C2": 2.4, "Al1–C6": 1.94, "Al1–Cl10": 2.29}, "bader_charge_e": 0.77, "bader_charges_e": {"Al1": 2.4, "C2": -0.51, "C6": -0.71, "Cl10": -0.62}, "work_function_eV": {"the_layer_alone": 6.58, "with_it": 6.06}, "wavenumbers_cm-1": "15 101 116 136 150 164 221 230 287 311 328 357 374 592 653 684 693 722 1202 1214 1403 1406 1415 1441 2862 2943 2951 3018 3021 3028", "to_the_nearest_spectators_Å": ["Al1–F(l) 1.84", "Al1–F(l) 1.88", "H5–F(l) 2.17"], "structure_Å": "Al1 0.00 0.00 1.21; C2 1.46 1.78 0.52; H3 2.25 2.55 0.50; H4 1.95 1.09 1.22; H5 0.62 2.29 1.02; C6 -0.28 0.43 3.08; H7 -1.35 0.42 3.31; H8 0.11 1.43 3.35; H9 0.22 -0.30 3.74; Cl10 -1.02 -2.00 0.73; Al(s) -1.41 0.87 -1.49; Rh(s) 1.21 0.96 -1.56; Rh(s) -0.73 -1.63 -1.68; F(l) -1.36 0.89 0.34; F(l) 1.60 -0.99 1.24; F(l) -0.84 3.44 -0.10"}}, "notes": ["Al(CH3)2Cl* is bound differently on the clean face (Al to 2 Al and 2 Rh; C to 1 Rh; Cl to 1 Al), so the two faces' values are of unlike states.", "The two faces' tops are bound in unlike ways, so their difference includes a change of path."], "doubts": ["The barrier to getting through the layer from the gas has no estimate here, and may be what limits this step.", "Some of these results are doubtful; see the notes after them."], "notes_on_the_results": {"doubts": ["Al(CH3)2Cl*, with the layer, moves an atom of the slab by about 2.02 Å, so it doesn't simply lie on the face as that was cut.", "In rev-vdW-DF2 4 of 6 starts of Al(CH3)2Cl* didn't stay as they were. The lowest of those moved an atom of the surface by 2.5 Å, 0.58 eV below the given state, which may be short-lived.", "On PET-MAD 15 of 112 starts of Al(CH3)2Cl* broke up, so it may split where it reaches the slab, as most of those starts put it in a ready hole in the layer. Its state is only the lowest that stayed whole.", "On a rigid slab the saddle has no imaginary mode, so its lowest one is left out of the rates.", "The top, with the layer, moves an atom of the slab by about 2.02 Å, so it doesn't simply lie on the face as that was cut."]}, "run_times": ["a search for a fragment's layers with the learned potential PET-MAD (84 atoms): 1,673 s on 16 vCPUs (AMD EPYC).", "anneals by molecular dynamics, and relaxations with a learned potential, and not DFT (76 atoms): 103 s on one shared H100.", "relaxations with a learned potential, and not DFT (76 atoms): 1 s on one shared H100.", "rev-vdW-DF2 relaxation of a slab in our DFT code, 5 runs (76 atoms): 71 to 152 s each on 16 vCPUs (AMD EPYC, Intel Xeon).", "rev-vdW-DF2 single point on a slab in our DFT code, with a search for lower electronic states, 4 runs (76 to 86 atoms): 27 to 624 s each on 16 vCPUs (AMD EPYC, Intel Xeon).", "a search for a fragment's poses with the learned potential PET-MAD (74 atoms): 613 s on 16 vCPUs (AMD EPYC).", "a search for a step's saddles with the learned potential PET-MAD, 2 runs (74 to 86 atoms): 648 to 1,964 s each on 16 vCPUs (AMD EPYC, Intel Xeon).", "a search for a fragment's poses among spectators with the learned potential PET-MAD (86 atoms): 806 s on 16 vCPUs (AMD EPYC).", "rev-vdW-DF2 search for a saddle and its ends in our DFT code, with the learned potential PET-MAD choosing the steps (86 atoms): 821 s on 16 vCPUs (AMD EPYC).", "r²SCAN+rVV10 single point on a slab in our DFT code, with a search for lower electronic states, 2 runs (76 to 86 atoms): 99 to 101 s each on 16 vCPUs (AMD EPYC).", "optB88-vdW single point on a slab in our DFT code, with a search for lower electronic states, 2 runs (76 to 86 atoms): 38 to 43 s each on 16 vCPUs (AMD EPYC).", "RPBE single point on a slab in our DFT code, with a search for lower electronic states, 2 runs (76 to 86 atoms): 24 to 49 s each on 16 vCPUs (AMD EPYC, Intel Xeon).", "rev-vdW-DF2 force constants of an adsorbate by finite differences in our DFT code, 2 runs (86 atoms): 591 to 1,730 s each on 16 vCPUs (Intel Xeon)."]}